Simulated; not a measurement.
{"formula": "Cu3PSe3S", "space_group": "Cm", "property": "electronic permittivity and Born charges", "method": {"name": "HSE06 perturbation theory, with the ions held, on the structure from r²SCAN", "program": "dft", "known_error": "In our tests of HSE06 on 19 crystals without moments, the electronic permittivity was typically 2% from the measured one, and at worst 35% too low."}, "notes": ["The structure's stability wasn't tested in HSE06.", "The remaining notes are on the crystal's structure and ground state.", "r²SCAN puts Cu's and Ag's filled d levels too high, so such a compound's gap is typically 0.6 to 1.1 eV too narrow, and can close."], "caution": "Some of these results are doubtful; see the notes after them.", "values": {"electronic_permittivity": null, "refractive_index": null, "principal_refractive_indices": null, "birefringence": null, "reflectance_below_the_gap": null, "electronic_polarisability_Å3_per_formula_unit": null, "electronic_permittivity_tensor": null, "born_charges_e": null}, "structure": {"cell": {"a": 7.631, "b": 7.695, "c": 6.525, "beta": 125.22}, "sites": [["Cu", "2a", 0, 0, 0], ["Cu", "4b", 0.0212, 0.2647, 0.5258], ["P", "2a", 0.5214, 0, 0.0083], ["Se", "2a", 0.1549, 0, 0.7592], ["Se", "4b", 0.1386, 0.2603, 0.2569], ["S", "2a", 0.6314, 0, 0.7751]], "relaxed_in": "r²SCAN", "starting_structure": "a calculated one from the Open Quantum Materials Database"}, "ground_state": {"method": "r²SCAN", "program": "dft", "energy_above_hull_meV_per_atom": 11, "magnetic_order": "none"}, "notes_on_the_results": {"notes": ["The numbers that follow are only as calculated, and are too unsure to count as results. The response to a field didn't converge with the k-points of our usual mesh, and no finer one was run.", "Electronic permittivity ε∞, with the ions held: 8.43 along b, and from 8.06 to 8.89 in the plane of a and c, with a mean of 8.46. Well below the gap and above the vibrations, the mean gives a refractive index of 2.908, and the birefringence is 0.143.", "Born charges in e, as means over directions: Cu1 +0.88 (principal values +0.57, +0.97 and +1.08), Cu2 +0.82, P +2.36, Se1 −1.16 (principal values −1.69, −0.97 and −0.82), Se2 −1.14 (principal values −1.69, −1.00 and −0.73), S −1.44 (principal values −2.25, −1.11 and −0.98).", "Where the gap without exact exchange is narrow or closed, as it is here, HSE06's electronic permittivity can be far off.", "The remaining notes are on the crystal's structure and ground state.", "The crystal lies 11 meV per atom above another structure of this formula, one from our own calculations in space group Pmn2_1."]}, "run_times": {"this_property": ["HSE06 single point (8 atoms, 60 k-points): 2.5 min on 16 vCPUs (Intel Xeon).", "HSE06 DFPT permittivity and Born charges with their ground state (8 atoms, 60 k-points): 8.7 min on 16 vCPUs (AMD EPYC).", "Together these used 3.0 vCPU-hours."]}}